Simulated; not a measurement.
{"formula": "Cu2CdGeSe2S2", "space_group": "Fmm2", "property": "doping limits", "method": {"name": "r²SCAN supercells of the charged native defects, at one k-point, corrected for their size, and set against HSE06's band edges", "program": "VASP 6.6.1, with our DFT code for the band edges and the permittivity, and pydefect 0.10.1 for the correction", "known_error": "Where two crystals' limits differed by 0.75 eV or more, the one with the lower value had reached the higher measured carrier density in 26 of 26 p-type pairs, mostly against three oxides, and 36 of 47 n-type ones, and in wide gaps the limits can be too hopeful by 0.7 eV or more."}, "notes": ["A limit is the Fermi level at which the first of these native defects costs nothing, and says nothing of whether a dopant dissolves or is shallow.", "The remaining notes are on the crystal's structure and ground state.", "r²SCAN puts Cu's and Ag's filled d levels too high, so such a compound's gap is typically 0.6 to 1.1 eV too narrow, and can close."], "caution": "Some of these results are doubtful; see the notes after them.", "values": {"host_band_gap_eV": 1.22, "p_type_limit_above_valence_band_eV": 0.09, "n_type_limit_below_conduction_band_eV": 0.43, "growth_for_these_limits": "the only one that competing phases leave"}, "structure": {"cell": {"a": 7.944, "b": 7.976, "c": 10.792}, "sites": [["Cu", "8b", 0.25, 0.25, 0], ["Cd", "4a", 0, 0, 0.228], ["Ge", "4a", 0, 0, 0.7329], ["Se", "8c", 0, 0.2324, 0.8714], ["S", "8d", 0.2248, 0, 0.6024]], "relaxed_in": "r²SCAN", "starting_structure": "a calculated one from the Open Quantum Materials Database"}, "ground_state": {"method": "r²SCAN", "program": "our DFT code", "energy_above_hull_meV_per_atom": 16, "magnetic_order": "none"}, "notes_on_the_results": {"notes": ["The limits are from vacancies of Cu, Cd, Ge, Se and S; interstitial Cu, Cd, Ge, Se and S; the antisites S on Cu, S on Cd, S on Ge, Se on Cu, Se on Cd, Se on Ge, Cu on S, Cu on Se, Cd on S, Cd on Se, Cd on Cu, Ge on Cu, Ge on Cd, Cu on Cd, Cu on Ge, Cd on Ge, Ge on S and Ge on Se. Net charges are in brackets, with any spin. With its electrons paired, each is taken at its usual charges, or, if it has none, at growing charges of both signs, up to one that is too great for it, and beyond 4 only as far as its ions' full charges lead. Unpaired electrons are tried where one of those states has a level for them. A listed state needn't be the defect's stable one anywhere in the gap, and at a high charge may include carriers that the host traps beside it. The supercell has 48 atoms, and its images lie 10.4 Å apart. There, at one mean-value k-point, away from Γ, VASP relaxed 103 defect structures with PBEsol, and then, with r²SCAN, each defect's best at each charge that it held. A relaxation stops, often at its first step in the second functional, once it is predicted to gain under 4 meV more in the first or 8 meV in the second, and that gain is counted. One that runs out of steps may have up to 50 meV left. The size correction (after Kumagai and Oba) uses a static permittivity of 11.3 to 11.8 by axis, from our DFT code's perturbation theory with r²SCAN. That functional gives this crystal a direct gap of only 0.48 eV, so the permittivity is a rough one, from a coarse k-mesh that avoids the points of high symmetry.", "Aligned by the mean electrostatic potential, HSE06's valence-band top lies 0.59 eV below r²SCAN's, and its conduction-band bottom 0.14 eV above r²SCAN's, whose gap is 0.49 eV with the supercell's settings. The chemical potentials are bounded by the crystal's competing phases, calculated in our DFT code with r²SCAN at 0 K. Any lower form of its own formula is ignored. These energies put the crystal 16 meV per atom above its competing phases of other formulas, which is within the functional's error, so it is taken as level with them, which narrows the chemical potentials' range or fixes them.", "p-type limit: 0.09 eV, counted from the valence-band top into the gap. With the Fermi level there, Cd on Cu (+) costs nothing. By HSE06's edges that is too near the edge to tell whether p-type doping is hindered. This is with chemical potentials, counted from the elements at 0 K, of −0.20 eV for Cu, −1.05 eV for Cd, 0.00 eV for Ge, −0.48 eV for Se and −0.71 eV for S, in equilibrium with elemental Ge, solid CdSe from the Materials Project, solid GeSe₂ from the Materials Project, solid Cu₅Ge₂S₇ (structure by analogy) and solid Cu₅Ge₂Se₇ (structure by analogy). The limit depends on how stable solid Cu₅Ge₂Se₇ really is, for which only a predicted structure was used.", "In that growth, with the Fermi level at the valence-band top, the formation energies, in the order in which the donors would pin it, are −0.09 eV for Cd on Cu (+), 0.02 eV for Ge on Cd (2+), 0.57 eV for Ge on Cu (3+), 0.28 eV for Ge on Cd (+, spin 1/2), 0.63 eV for Ge on Cu (2+, spin 1/2), 0.64 eV for interstitial Cu (+), 0.82 eV for Ge on Cu (+), 1.74 eV for interstitial Cd (2+), 1.89 eV for interstitial Ge (2+), 2.63 eV for Cd on S (2+), 2.93 eV for Cd on Se (2+), 1.56 eV for Cu on S (+), 2.34 eV for Se on Cu (+), 4.94 eV for S on Cd (2+), 2.60 eV for Cd on S (+, spin 1/2), 2.69 eV for interstitial Cd (+, spin 1/2), 2.73 eV for Cd on Se (+, spin 1/2), 2.92 eV for Cu on Se (+) and 3.66 eV for S on Ge (+, spin 1/2). Where a defect costs more at a greater charge, by these energies it never takes that charge with the Fermi level in the gap. Cd on Cu (+) has 2 S at 2.54 Å and 2 Se at 2.60 Å, where Cu had 2 S at 2.29 Å and 2 Se at 2.43 Å.", "n-type limit: 0.43 eV, counted from the conduction-band bottom into the gap. With the Fermi level there, Cu on Cd (−) costs nothing. This is in the same growth. The limit depends on how stable solid Cu₅Ge₂Se₇ really is, for which only a predicted structure was used.", "In that growth, with the Fermi level at the conduction-band bottom, the formation energies, in the order in which the acceptors would pin it, are −0.43 eV for Cu on Cd (−), −0.31 eV for the Cu vacancy (−), −0.16 eV for the Cd vacancy (2−), 0.75 eV for Cd on Ge (2−), 0.80 eV for Cu on Ge (2−, spin 1/2), 1.30 eV for Cu on Ge (3−), 1.39 eV for Ge on S (2−), 3.10 eV for the Ge vacancy (4−), 2.40 eV for the Ge vacancy (3−, spin 1/2), 2.59 eV for Cu on S (3−), 1.82 eV for the Se vacancy (2−), 2.75 eV for Cu on Se (3−), 2.07 eV for Ge on Se (2−), 4.44 eV for Cd on S (4−), 4.69 eV for Cd on Se (4−), 2.50 eV for the S vacancy (2−), 2.84 eV for Cu on S (2−, spin 1/2), 2.88 eV for Cd on S (2−), 3.13 eV for Cu on Se (2−, spin 1/2), 3.14 eV for interstitial S (2−), 3.24 eV for Cd on Se (2−), 1.62 eV for Ge on Se (−, spin 1/2), 1.68 eV for the Se vacancy (−, spin 1/2), 1.76 eV for the S vacancy (−, spin 1/2), 4.34 eV for interstitial Se (2−), 2.32 eV for Cu on Se (−), 2.99 eV for interstitial S (−, spin 1/2) and 3.43 eV for Cu on S (−). Where a defect costs more at a greater charge, by these energies it never takes that charge with the Fermi level in the gap. Cu on Cd (−) has 2 S at 2.33 Å and 2 Se at 2.46 Å, where Cd had 2 S at 2.57 Å and 2 Se at 2.64 Å.", "The S vacancy (2+), the S vacancy (+), the Se vacancy (2+), the Se vacancy (+), interstitial Ge (4+), interstitial Ge (3+), S on Cu (3+), S on Cu (+), S on Cu (2+), S on Cd (4+), S on Cd (+), S on Cd (3+), S on Ge (2+), Se on Cu (3+), Se on Cu (2+), Se on Cd (4+), Se on Cd (2+), Se on Cd (3+), Se on Cd (+), Se on Ge (2+), Se on Ge (+), Cu on S (3+), Cu on S (2+), Cu on Se (3+), Cu on Se (2+), Cd on S (4+), Cd on S (3+), Cd on Se (4+), Cd on Se (3+) and Cd on Ge (−) are left out, since each doesn't hold that charge here, and takes electrons from the valence band or from distant atoms. Interstitial Se (−), Cd on S (3−) and Cd on Se (3−) are left out, since each doesn't hold that charge here, and gives electrons to the conduction band or to distant atoms. Whether a defect holds a charge was tested only in PBEsol or r²SCAN, so a state that is left out might be held with the Fermi level between r²SCAN's band edge and HSE06's. The p-type limit lies beyond r²SCAN's own band edge, so such a state could pin the Fermi level sooner. A hole or an electron in a wide orbital that is made of a band's own states is taken to move with that band's edge from r²SCAN to HSE06. The formation energies above include that change, which is 2.37 eV for S on Cd (2+), 0.59 eV for S on Ge (+, spin 1/2), 1.19 eV for Cu on Se (+), 1.19 eV for Cd on S (2+), 0.59 eV for Cd on S (+, spin 1/2), 1.19 eV for Cd on Se (2+), 0.59 eV for Cd on Se (+, spin 1/2), 0.28 eV for the S vacancy (2−), 1.19 eV for Cu on S (−), 0.59 eV for Cu on S (2−, spin 1/2) and 0.59 eV for Cu on Se (2−, spin 1/2)."]}, "run_times": {"this_property": ["Our DFT code, r²SCAN single point (8 atoms, 4×4×4 k-mesh): 10 s on 4 vCPUs (Intel Xeon).", "Our DFT code, HSE06 single point with band energies (8 atoms, 5×5×5 k-mesh, bands at 2 k-points): 1.7 min on 16 vCPUs (Intel Xeon).", "Our DFT code, r²SCAN single point with band energies (8 atoms, 5×5×5 k-mesh, bands at 4 k-points): 13 s on 4 vCPUs (Intel Xeon).", "Our DFT code, r²SCAN DFPT permittivity and Born charges with their ground state (8 atoms, 4×4×4 k-mesh): 14 min on 4 vCPUs (Intel Xeon).", "Our DFT code, r²SCAN DFPT Γ-point phonons with their ground state (8 atoms, 4×4×4 k-mesh): 67 s on 16 vCPUs (Intel Xeon).", "pydefect, finite-size charge corrections, 150 runs: 2 to 4 s each on 4 vCPUs, summing to 5.2 min.", "Its runs, timed or not, include those on the perfect crystal, and any on an element, but not those behind its hull of competing phases."]}}